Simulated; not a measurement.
{"formula": "KCuRe2O8", "space_group": "P-3", "property": "spin–orbit splittings at the band edges", "method": {"name": "r²SCAN with spin–orbit coupling", "program": "dft", "known_error": "In our tests on 11 semiconductors with no atom heavier than tellurium, r²SCAN's split-off energies were typically 5% under the measured ones (in Carrier and Wei, arXiv:cond-mat/0403409), while its gaps are usually too narrow, and its spin splittings have had only one test against measurement (Sakano et al., arXiv:1205.3005)."}, "notes": ["The bands, and so the gap, were made self-consistent with spin–orbit coupling, with no atom moved.", "The crystal has an inversion, which with time reversal keeps every level twofold, so no band's spins are split.", "Coordinates of k are in the reciprocal axes of the conventional cell.", "The remaining notes are on the crystal's structure and ground state.", "r²SCAN binds monovalent Cu in oxides too weakly against divalent Cu and the metal, by about 0.1 eV for each Cu atom in our test against measurement. So it makes Cu₂O unstable against CuO and Cu, though the real one is stable.", "r²SCAN puts Cu's and Ag's filled d levels too high, so such a compound's gap is typically 0.8 to 1.5 eV too narrow, and can close."], "structure": {"cell": {"a": 5.567, "c": 7.239}, "sites": [["K", "1a", 0, 0, 0], ["Cu", "1b", 0, 0, 0.5], ["Re", "2d", "1/3", "2/3", 0.2503], ["O", "2d", "1/3", "2/3", 0.0113], ["O", "6g", 0.0898, 0.3362, 0.3264]], "relaxed_in": "r²SCAN", "starting_structure": "a calculated one from the Alexandria database"}, "values": {"r²SCAN_gap_without_the_coupling_eV": 1.48, "r²SCAN_gap_with_the_coupling_eV": 1.44, "valence_top_at": "L", "conduction_bottom_at": "near k = (0.67, −0.33, 0.17)", "valence_spin_splitting_meV": 0, "valence_spin_splitting_coefficient_α_eV_Å": 0, "conduction_spin_splitting_meV": 0, "conduction_spin_splitting_coefficient_α_eV_Å": 0}, "ground_state": {"method": "r²SCAN", "program": "dft", "energy_above_hull_meV_per_atom": 37, "magnetic_order": "none"}, "notes_on_the_results": {"notes": ["Without the coupling, neither edge is a threefold level that lies clear of the other bands, so no split-off energy is given."]}, "run_times": {"this_property": ["r²SCAN+SOC single point with band energies (12 atoms, 4×4×4 k-mesh, with a search for the band edges over many further k-points): 7 s on 16 vCPUs (Intel Xeon)."]}}